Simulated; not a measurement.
{"property": "XPS core-level shifts at a defect", "host": "β-Ga₂O₃", "formula": "Ga2O3", "space_group": "C2/m", "defect": "N on a site of O next to S on a site of O", "symbol": "N_O–S_O(-1)", "charge": -1, "series": ["Core-level shifts of N in β-Ga₂O₃", "Core-level shifts of S in β-Ga₂O₃", "Core-level shifts of the host's atoms around a guest on a site of O next to S on a site of O in β-Ga₂O₃"], "method": "Every value is calculated by DFT, and not measured, in the plane-wave PAW program VASP 6.6.1. The cell has 170 sites, on a lattice from r²SCAN in our DFT code, with one mean-value k-point, a cutoff of 410 eV, a finer grid for the density than usual and the PAW files Ga_d_GW, N, O and S_GW. The start is the lowest state of this charge in an earlier search of many sites, shapes and spins, in r²SCAN and HSE06. Its relaxation is in the meta-GGA r²SCAN, as a closed shell. That state's bonds, charges and core levels are used to choose at most three atoms, within 5.5 Å of the defect. On that structure, r²SCAN, the screened hybrid HSE06 and the GGA PBEsol give each one's binding energy as the difference of two total energies (ΔSCF), without and with a whole core hole. Its electron leaves the cell, the valence electrons relax, and the atoms and the other core electrons are held. The hole has no spin, and there is no spin–orbit coupling. Such an energy holds a constant of the PAW file, so only its shift is given, from a reference in the same supercell. Our own code aligns each cell with the perfect one by its far atoms' core levels, and takes out the potential of a charged defect's images, as Kumagai and Oba's point charges (Phys. Rev. B 89, 195205) in the crystal's calculated static permittivity. Bader charges are from critic2, with the smooth valence density summed in the whole density's basins, so they can differ from all-electron ones. The warm-ups start from neutral atoms' density, which in a charged cell draws a harmless warning from VASP's mixer (BRMIX).", "definitions": "A positive shift is to a higher binding energy. It's that between two peaks of one sample, with one Fermi level, in the limit of few defects. A defect that moves the Fermi level also moves all the peaks together, which isn't counted. A charged defect's own potential is counted, with no screening by free carriers or by a nearby defect of the other sign. The initial-state part is from the Kohn–Sham core level in the ground state, and the screening part is the rest, which is negative where the electrons screen the hole better than at the reference. The final state is the one that an SCF with a closed shell reached, and there are no satellites, widths or intensities. Few atoms lie beside a dilute defect, so a shift doesn't show that its peak could be seen. A small v is a vacancy.", "lab_check": "This method missed its lab check, whose mark was a mean miss of 25%. On 36 shifts of a host's atom with one or two known bonds changed, r²SCAN's mean miss was 0.63 eV, or 56% of the measured shifts' mean size (59% in HSE06 and 52% in PBEsol). Of the 34 that were measured at 0.3 eV or more, it gave 33 the right sign and 1 almost no shift, but it gave the smaller shift of Si–H in silicon the wrong sign. All are lines of O, C, Si, Ge or As, so no metal's line was checked, and none was measured at a lone defect in a bulk crystal. They are of the same bond at a surface, at an interface or in a film, where its strain, screening and charge differ. Our shift was too large in 13 of the 14 where our defect was charged (mostly O–H), and too small in 15 of the 22 where it was neutral. On 6 shifts between two forms of a guest, mostly in heavily doped or implanted samples, r²SCAN's mean miss was 2.55 eV (89%), with every sign right. Most of that miss is from two shifts in SiO₂ between forms of opposite charge, which it made about 2.5 times too large.", "known_error": "In our tests in r²SCAN, a cell about twice as large moved 35 shifts at 16 charged defects by a mean 0.02 eV (1.5% of their mean size) and at most 0.08, and 12 shifts at 6 neutral ones by a mean 0.04 eV (6%) and at most 0.15, at a deep defect in silicon. A cutoff of 600 eV with harder PAW files for the light elements moved 20 shifts by a mean 0.01 eV (0.7%). Like atoms' core levels in the perfect cells differ by up to 0.04 eV, and mostly by under 0.01, so a shift of under 0.1 eV means little. Searching 61 defects again, with three times the random moves, found a lower state at 7 of their 183 stable charges (4%).", "notes": ["In our tests on a few gas molecules, the frozen core of this PAW file for S made S 2p shifts about 6% larger than all-electron ΔSCF's in PySCF."], "lines": [{"line": "N 1s", "atom": "N1", "which": "the defect's own N", "neighbours_in_r²SCAN": "4 Ga at 1.85 to 1.99 Å", "Bader_charge_in_r²SCAN_e": -1.58, "against": "the line of N_O(-1) in the same crystal", "shift_eV": {"r²SCAN": 0.03, "HSE06": 0.04, "PBEsol": 0.03}, "agreement_between_methods": "The three methods agree that it's within 0.1 eV of zero. They span 0.01 eV.", "parts_in_r²SCAN_eV": {"initial_state": 0.11, "screening": -0.08}, "alignment_and_images_included_in_r²SCAN_eV": 0.08, "reference_sites_in_r²SCAN": [{"neighbours": "4 Ga at 1.85 to 1.97 Å", "Bader_charge_e": -1.59}]}, {"line": "S 2p", "atom": "S2", "which": "the defect's own S", "neighbours_in_r²SCAN": "3 Ga at 2.16 to 2.31 Å", "Bader_charge_in_r²SCAN_e": -1.0, "against": "the line of S_O(0) in the same crystal", "shift_eV": {"r²SCAN": -0.67, "HSE06": -0.69, "PBEsol": -0.65}, "agreement_between_methods": "The three methods agree on the sign. They span 0.04 eV, or 6% of their mean size.", "parts_in_r²SCAN_eV": {"initial_state": -0.64, "screening": -0.03}, "alignment_and_images_included_in_r²SCAN_eV": -0.29, "reference_sites_in_r²SCAN": [{"neighbours": "3 Ga at 2.18 to 2.28 Å", "Bader_charge_e": -0.97}]}, {"line": "Ga 2p", "atom": "Ga5", "which": "the Ga whose bonds the defect changes most, or one of several such, which is on or near a site of its own, 2.0 Å from the nearest part of the defect", "neighbours_in_r²SCAN": "4 O at 1.96 to 2.08 Å, 1 N at 1.99 Å and 1 S at 2.31 Å", "Bader_charge_in_r²SCAN_e": 1.85, "against": "the line of Ga on the same kind of site in the perfect crystal", "shift_eV": {"r²SCAN": -0.82, "HSE06": -0.85, "PBEsol": -0.78}, "shift_from_the_mean_line_of_all_its_sites_eV": {"r²SCAN": -0.87, "HSE06": -0.9, "PBEsol": -0.84}, "agreement_between_methods": "The three methods agree on the sign. They span 0.07 eV, or 9% of their mean size.", "parts_in_r²SCAN_eV": {"initial_state": -0.53, "screening": -0.29}, "alignment_and_images_included_in_r²SCAN_eV": -0.21, "reference_sites_in_r²SCAN": [{"share": 0.5, "neighbours": "4 O at 1.84 to 1.87 Å", "Bader_charge_e": 1.91, "shift_from_the_mean_eV": 0.04}, {"is_this_atom's": true, "share": 0.5, "neighbours": "6 O at 1.94 to 2.08 Å", "Bader_charge_e": 2.0, "shift_from_the_mean_eV": -0.04}]}], "structure_in_r²SCAN": {"shape": "One N lies on a 4-fold site of O, with 4 Ga at 1.85 to 1.99 Å. One S lies 0.49 Å from a 3-fold site of O, with 3 Ga at 2.16 to 2.31 Å. Those two atoms are 2.88 Å apart. The site of O that holds N is of kind 1 of 3, which has 4 Ga at 1.87 to 2.07 Å in the perfect crystal. The site of O that holds S is of kind 3 of 3, which has 3 Ga at 1.84 to 1.94 Å in the perfect crystal.", "largest_force_eV_per_Å": 0.02, "triplet_above_the_closed_shell_at_this_structure_and_k_point_eV": 3.03, "nearest_and_most_shifted_atoms": {"columns": "atom, x, y and z (Å from the defect's middle), Bader charge (e), and initial-state shift (eV; Ga 2p, N 1s, O 1s and S 2p) from its own site in the perfect crystal, or for one of the defect's own atoms from its reference", "rows": ["N1 0.480 -0.002 -1.359 -1.58 +0.11", "S2 -0.480 0.002 1.360 -1.00 -0.64", "Ga3 1.811 0.005 -2.642 +1.82 -0.73", "Ga4 -1.314 -0.002 -2.099 +1.93 -0.61", "Ga5 0.381 1.554 -0.126 +1.85 -0.53", "Ga6 0.380 -1.553 -0.119 +1.85 -0.53", "Ga7 0.538 -0.001 3.263 +1.76 +0.00", "O8 -1.617 1.646 -0.717 -1.31 -0.80", "O9 -1.618 -1.647 -0.705 -1.31 -0.81", "O10 -2.552 1.550 2.486 -1.30 -0.45", "O11 -2.546 -1.558 2.489 -1.30 -0.45", "O12 -1.049 1.558 -3.258 -1.30 -0.49", "O13 -1.056 -1.569 -3.253 -1.31 -0.50", "Ga14 -2.849 1.523 0.663 +1.91 -0.37", "Ga15 -2.856 -1.529 0.671 +1.91 -0.37", "O16 2.267 1.537 0.404 -1.30 -0.34"]}, "references": {"N_O(-1)": "One N lies on a 4-fold site of O, with 4 Ga at 1.85 to 1.97 Å. The site of O that holds N is of kind 1 of 3, which has 4 Ga at 1.87 to 2.07 Å in the perfect crystal.", "S_O(0)": "One S lies 0.43 Å from a 3-fold site of O, with 3 Ga at 2.18 to 2.28 Å. The site of O that holds S is of kind 3 of 3, which has 3 Ga at 1.84 to 1.94 Å in the perfect crystal."}, "primitive_cell_Å": ["0.0000 3.0398 0.0000", "-1.3888 0.0000 5.6410", "6.1283 -1.5199 0.0022"], "supercell_matrix": [[-2, -2, -1], [-4, 1, 0], [1, -1, -2]], "nearest_image_Å": 12.6}, "run_times": ["r²SCAN relaxation in VASP, with core levels and a triplet's single point, 3 runs (170 atoms): 1,278 to 1,986 s each on 16 vCPUs (AMD EPYC).", "r²SCAN relaxation of the perfect cell in VASP, with core levels (170 atoms): 1,010 s on 16 vCPUs (AMD EPYC).", "r²SCAN single point in VASP, and its Bader charges in critic2, 4 runs (170 atoms): 513 to 643 s each on 16 vCPUs (AMD EPYC).", "r²SCAN single points without a core hole and with each, in VASP, from a semilocal warm-up, 5 runs (170 atoms): 945 to 2,180 s each on 16 vCPUs (AMD EPYC, Intel Xeon).", "HSE06 single point without a core hole, in VASP, from a semilocal warm-up, 4 runs (170 atoms): 2,408 to 3,795 s each on 16 vCPUs (AMD EPYC, Intel Xeon).", "HSE06 single point with a core hole, in VASP, from a semilocal warm-up, 10 runs (170 atoms): 2,048 to 3,015 s each on 16 vCPUs (AMD EPYC, Intel Xeon).", "PBEsol single points without a core hole and with each, in VASP, from a semilocal warm-up, 5 runs (170 atoms): 427 to 1,183 s each on 16 vCPUs (AMD EPYC, Intel Xeon).", "PBEsol single point without a core hole, in VASP, from a semilocal warm-up (170 atoms): 371 s on 16 vCPUs (AMD EPYC)."]}